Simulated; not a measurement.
{"formula": "AgMnPO4", "space_group": "P-1", "property": "electric field gradients and quadrupole couplings", "method": {"name": "r²SCAN+U (U = 1.7 eV on Mn)", "program": "dft", "known_error": "In our tests on 74 crystals, none a known magnet or with a U, 83 quadrupole couplings lay typically 10% from the measured ones, but small ones can be far off, and in four salts with nearly degenerate d orbitals Fe's Mössbauer splittings were mostly 1.6 to 3 times too large."}, "notes": ["The gradients are for atoms at rest. Vzz is the tensor's principal value of largest size. A coupling is the size of eQVzz/h, for the isotope's tabulated quadrupole moment Q (Stone, IAEA, INDC(NDS)-0833, 2021). A site's number counts its element's sites in the structure's order.", "The gradients are those of the magnetic state, whose order, uneven filling of the orbitals or slight distortion can give a site a gradient or an asymmetry that the structure's symmetry forbids. Where it makes a site's atoms differ, the largest is given. An NQR line leaves out the hyperfine field of that order, which would split it.", "The remaining notes are on the crystal's structure and ground state.", "In our tests on oxides, the gap in r²SCAN with a U missed measured ones by 0.5 eV on average, and was about as often too wide as too narrow.", "r²SCAN+U can choose the wrong magnetic order, or give one to a crystal that really has none."], "caution": "Some of these results are doubtful; see the notes after them.", "values": {"sites": {"Ag1": {"Vzz_1e21_V_per_m2": -12.8, "asymmetry": 0.9}, "Ag2": {"Vzz_1e21_V_per_m2": -11.5, "asymmetry": 0.96}, "Mn1": {"Vzz_1e21_V_per_m2": 3.53, "asymmetry": 0.86, "Vzz_axis": "at 84° to its shortest bond (to O)", "isotope": "55Mn", "quadrupole_coupling_size_MHz": 28.2, "highest_NQR_line_MHz": 7.62}, "Mn2": {"Vzz_1e21_V_per_m2": 4.37, "asymmetry": 0.73, "Vzz_axis": "at 90° to its shortest bond (to O)", "isotope": "55Mn", "quadrupole_coupling_size_MHz": 34.8, "highest_NQR_line_MHz": 9.63}, "P1": {"Vzz_1e21_V_per_m2": -1.04, "asymmetry": 0.69}, "P2": {"Vzz_1e21_V_per_m2": -1.61, "asymmetry": 0.69}, "O1": {"Vzz_1e21_V_per_m2": 8.52, "asymmetry": 0.47, "isotope": "17O", "quadrupole_coupling_size_MHz": 5.27, "highest_NQR_line_MHz": 1.52}, "O2": {"Vzz_1e21_V_per_m2": 8.53, "asymmetry": 0.44, "isotope": "17O", "quadrupole_coupling_size_MHz": 5.28, "highest_NQR_line_MHz": 1.53}, "O3": {"Vzz_1e21_V_per_m2": 9.11, "asymmetry": 0.43, "isotope": "17O", "quadrupole_coupling_size_MHz": 5.64, "highest_NQR_line_MHz": 1.64}, "O4": {"Vzz_1e21_V_per_m2": 8.92, "asymmetry": 0.42, "isotope": "17O", "quadrupole_coupling_size_MHz": 5.52, "highest_NQR_line_MHz": 1.6}, "O5": {"Vzz_1e21_V_per_m2": 8.59, "asymmetry": 0.45, "isotope": "17O", "quadrupole_coupling_size_MHz": 5.32, "highest_NQR_line_MHz": 1.54}, "O6": {"Vzz_1e21_V_per_m2": 8.01, "asymmetry": 0.33, "isotope": "17O", "quadrupole_coupling_size_MHz": 4.96, "highest_NQR_line_MHz": 1.46}, "O7": {"Vzz_1e21_V_per_m2": 8.5, "asymmetry": 0.52, "isotope": "17O", "quadrupole_coupling_size_MHz": 5.26, "highest_NQR_line_MHz": 1.5}, "O8": {"Vzz_1e21_V_per_m2": 8.21, "asymmetry": 0.52, "isotope": "17O", "quadrupole_coupling_size_MHz": 5.08, "highest_NQR_line_MHz": 1.45}}}, "structure": {"cell": {"a": 5.73, "b": 6.645, "c": 9.69, "alpha": 74.33, "beta": 80.47, "gamma": 77.67}, "sites": [["Ag", "2i", 0.1748, 0.4772, 0.2587], ["Ag", "2i", 0.3066, 0.6247, 0.6224], ["Mn", "2i", 0.2182, 0.8313, 0.9286], ["Mn", "2i", 0.339, 0.9341, 0.288], ["P", "2i", 0.1865, 0.1503, 0.5881], ["P", "2i", 0.3113, 0.2907, 0.9632], ["O", "2i", 0.0742, 0.7365, 0.3764], ["O", "2i", 0.1301, 0.1627, 0.9421], ["O", "2i", 0.2193, 0.1229, 0.4343], ["O", "2i", 0.2275, 0.5272, 0.904], ["O", "2i", 0.2327, 0.9326, 0.6988], ["O", "2i", 0.3455, 0.2357, 0.1265], ["O", "2i", 0.372, 0.2807, 0.6036], ["O", "2i", 0.4343, 0.7825, 0.1112]], "relaxed_in": "r²SCAN+U (U = 1.7 eV on Mn)", "starting_structure": "a calculated one from the Materials Project"}, "ground_state": {"method": "r²SCAN+U", "program": "dft", "energy_above_hull_meV_per_atom": 0, "magnetic_order": "antiferromagnetic"}, "notes_on_the_results": {"notes": ["By Löwdin's projections, Mn1's d orbitals hold 5.21 electrons, and dxy + dx²−y² − (dxz + dyz)/2 − dz² is +0.01, with z along the axis of Vzz; Mn2's d orbitals hold 5.21 electrons, and dxy + dx²−y² − (dxz + dyz)/2 − dz² is +0.02, with z along the axis of Vzz. These counts move charge from anions to cations, so they compare only between sites with like neighbours, and to about 0.03 electron. A positive imbalance makes Vzz more positive, but uneven p orbitals, which aren't counted, often outweigh it.", "Where the asymmetry is near 1, Vzz's sign and axis say little."]}, "run_times": {"this_property": ["r²SCAN+U single point with electric field gradients (56 atoms, 72 k-points, spin-polarised): 3.4 min on 16 vCPUs (AMD EPYC).", "r²SCAN+U single point (56 atoms, 72 k-points, spin-polarised): 5.2 min on 16 vCPUs (AMD EPYC).", "Together these used 2.3 vCPU-hours."]}}